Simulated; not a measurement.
{"formula": "Cs4CdCl6", "space_group": "R-3c", "property": "band gap", "method": {"name": "HSE06, without phonons or spin–orbit coupling, but for the values that name the coupling", "program": "dft"}, "notes": ["Coordinates of k are in the reciprocal axes of the conventional cell."], "structure": {"cell": {"a": 12.767, "c": 16.403}, "sites": [["Cs", "6a", 0, 0, 0.25], ["Cs", "18e", 0.3668, 0, 0.25], ["Cd", "6b", 0, 0, 0], ["Cl", "36f", 0.0217, 0.1807, 0.4061]], "relaxed_in": "r²SCAN+rVV10", "starting_structure": "a calculated one from the Alexandria database"}, "values": {"band_gap_eV": 5.45, "gap_type": "indirect, but nearly direct", "valence_top_at": "zone-boundary point k = (0, 0.5, 1)", "conduction_bottom_at": "Γ", "least_direct_gap_eV": 5.48, "least_direct_gap_at": "Γ", "band_gap_with_spin_orbit_eV": 5.43}, "ground_state": {"method": "r²SCAN+rVV10", "program": "dft", "energy_above_hull_meV_per_atom": 6, "band_gap_eV": 4.65, "magnetic_order": "none"}, "notes_on_the_results": {"notes": ["The gap with spin–orbit coupling is HSE06's, less the 0.02 eV that the coupling takes from the gap in r²SCAN on this structure."], "on_the_method": {"known_error": "In our tests on ten ionic halides to which it gave 4 to 6 eV, HSE06 was 1.1 to 2.6 eV narrower than the measured band gap."}}, "run_times": {"this_property": ["HSE06 single point with band energies (22 atoms, 2×2×2 k-mesh, bands at 2 k-points): 36 s on 16 vCPUs (Intel Xeon).", "r²SCAN single point, 2 runs (22 atoms): 19 s (3×3×3 k-mesh) and 34 s (54 k-points) on 4 vCPUs (Intel Xeon).", "r²SCAN single point with band energies, 2 runs (22 atoms, 3×3×3 k-mesh): 15 s (bands at 21 k-points) and 20 s (bands at 25 k-points) on 16 vCPUs (Intel Xeon).", "r²SCAN+SOC single point with band energies (22 atoms, 3×3×3 k-mesh, with a search for the band edges over many further k-points): 25 s on 16 vCPUs (Intel Xeon).", "Together these used 29 vCPU-minutes.", "Of these, the runs added for a study of the band edges with spin–orbit coupling (methods run: r²SCAN, r²SCAN+SOC) used 20 vCPU-minutes.", "A calculation may also rest on runs that weren't added for it."]}}